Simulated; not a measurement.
{"formula": "LaMg4Si2", "space_group": "P4_2/mnm", "property": "electric field gradients and quadrupole couplings", "method": {"name": "r²SCAN", "program": "dft", "known_error": "In our tests on 74 crystals, 83 quadrupole couplings of various elements lay typically 10% from the measured ones, and within 25% four times in five, though small ones can be far off."}, "notes": ["The gradients are for atoms at rest. Vzz is the tensor's principal value of largest size. A coupling is the size of eQVzz/h, for the isotope's tabulated quadrupole moment Q (Stone, IAEA, INDC(NDS)-0833, 2021)."], "caution": "Some of these results are doubtful; see the notes after them.", "structure": {"cell": {"a": 8.455, "c": 4.276}, "sites": [["La", "2a", 0, 0, 0], ["Mg", "8i", 0.1618, 0.5914, 0], ["Si", "4f", 0.2957, 0.2957, 0]], "relaxed_in": "r²SCAN", "starting_structure": "a calculated one from the Alexandria database"}, "values": {"sites": {"La": {"Vzz_1e21_V_per_m2": 4.23, "asymmetry": 0.14, "Vzz_axis": "at right angles to c (towards a neighbouring Si)", "isotope": "139La", "quadrupole_coupling_size_MHz": 21.1, "highest_NQR_line_MHz": 4.5}, "Mg": {"Vzz_1e21_V_per_m2": -0.44, "asymmetry": 0.24, "isotope": "25Mg", "quadrupole_coupling_size_MHz": 2.13, "highest_NQR_line_MHz": 0.631}, "Si": {"Vzz_1e21_V_per_m2": 2.24, "asymmetry": 0.17}}}, "ground_state": {"method": "r²SCAN", "program": "dft", "energy_above_hull_meV_per_atom": 43, "magnetic_order": "none"}, "notes_on_the_results": {"notes": ["Among the atoms of La, Vzz lies along 2 different directions.", "At Mg and Si, a coarser mesh of k-points may change the gradient by up to a quarter, or by 0.04 × 10²¹ V/m² where it is small."]}, "run_times": {"this_property": ["r²SCAN single point with electric field gradients (14 atoms, 648 k-points): 10 s on 16 vCPUs (AMD EPYC).", "r²SCAN single point with electric field gradients (14 atoms, 300 k-points): 17 s on 4 vCPUs (AMD EPYC).", "Together these used 3.8 vCPU-minutes."]}}